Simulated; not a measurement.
{"formula": "Gd2Ti0.25Sn1.75O7", "space_group": "Fd-3m", "property": "random alloy", "of": {"alloy": "Gd2(Ti1-xSnx)2O7", "x": 0.875}, "method": {"name": "r²SCAN on a special quasirandom cell of 88 atoms, at 0 K and without the entropy of mixing; the gap is HSE06's without spin–orbit coupling, from that cell's highest filled level to its lowest empty one", "program": "The DFT code, and icet 4.0 for the arrangement", "known_error": "In our tests on 35 oxides of early transition metals to which it gave over 4 eV, HSE06's gap was always wider than the measured one, mostly an edge of absorption, by 1.0 eV on average."}, "notes": ["The gap is that of one small arrangement, whose outermost levels may lie on a few atoms, so it can differ in a larger cell.", "In our tests two codes' mixing energies differed by up to 1.3 meV per atom, which here would be 0.07 eV in the interaction parameter.", "r²SCAN can choose the wrong magnetic order for an end member, or give one to a crystal that really has none.", "The cell holds only 2 Ti atoms, so it is a rough stand-in for a random alloy.", "The distances are means over each shared site's 6 nearest atoms."], "caution": "Some of these results are doubtful; see the notes after them.", "structure": {"origin_choice": 2, "cell": {"a": 10.44}, "sites": [["Gd", "16c", 0, 0, 0], [{"Ti": 0.125, "Sn": 0.875}, "16d", 0.5, 0.5, 0.5], ["O", "8a", 0.125, 0.125, 0.125], ["O", "48f", 0.4154, 0.125, 0.125]], "relaxed_in": "r²SCAN", "starting_structure": "one between the relaxed Gd2Ti2O7 and Gd2Sn2O7, both begun in the structure of Gd2Ti2O7, which is a calculated one from the Materials Project"}, "values": {"band_gap_eV": 4.67, "mixing_energy_meV_per_atom": 2.2, "interaction_parameter_eV_per_shared_site": 0.112, "formation_energy_eV_per_atom": -2.898, "net_spin_moment_μB_per_atom": 0.0, "mean_sizes_of_spin_moments_in_atomic_spheres_μB": {"Gd": 6.85}, "density_g_per_cm3": 7.54, "volume_Å3_per_atom": 12.93, "volume_above_vegards_law_percent": 0.0, "mean_nearest_neighbour_distances_Å": {"Ti–O": 1.98, "Sn–O": 2.06}}, "ground_state": {"method": "r²SCAN", "program": "dft", "energy_above_hull_meV_per_atom": 2}, "notes_on_the_results": {"notes": ["By a learned potential, Gd2Ti2O7 would distort in this structure and gain 2 meV per atom. Its energy and volume leave that out, while the alloy's cell was free to distort, so the mixing energy may be too low, and the departure from Vegard's law may be the distortion's.", "The cell's spins were started in the antiferromagnetic order that was found for Gd2Sn2O7. No other start was tried, so a lower state may exist, and a real alloy's spins may be disordered. The mixing energy is taken from each end member's own lowest state, which for Gd2Ti2O7 is antiferromagnetic.", "The structure is the supercell's average, in Gd2Ti2O7's symmetry, and the atoms lie up to 0.17 Å from its sites. A learned potential took the relaxation's first steps, and DFT finished it.", "The formation energy is relative to ferromagnetic hcp Gd, grey Sn, ω-Ti (lower in r²SCAN than its usual form) and O₂ molecules."]}, "run_times": {"this_property": ["r²SCAN single point, 4 runs (22 atoms, 4×4×4 k-mesh, spin-polarised): from 10 s to 14 s (both of those: light settings) on 4 vCPUs (AMD EPYC), summing to 47 s.", "r²SCAN single point, 5 runs (spin-polarised): from 10 s (22 atoms, 6×6×6 k-mesh) to 22 s (44 atoms, 32 k-points, light settings) on 16 vCPUs (AMD EPYC), summing to 80 s.", "r²SCAN relaxation (22 atoms, 4×4×4 k-mesh, spin-polarised, 5 steps): 10 s on 16 vCPUs (AMD EPYC).", "r²SCAN single point with band energies, 2 runs (22 atoms, 6×6×6 k-mesh, spin-polarised): 20 s (bands at 8 k-points) and 26 s (bands at 51 k-points) on 16 vCPUs (AMD EPYC).", "The learned potential PET-OMat, first guess at the structure, which DFT may not use (22 atoms): 7 s on 4 vCPUs (Intel Xeon).", "r²SCAN single point, 7 runs (22 atoms, spin-polarised): from 12 s (3×3×3 k-mesh, light settings) to 19 s (4×4×4 k-mesh) on 4 vCPUs, summing to 1.7 min.", "r²SCAN single point, 5 runs (spin-polarised): from 12 s (44 atoms, 32 k-points, light settings) to 5.8 min (88 atoms, 45 k-points) on 16 vCPUs, summing to 6.7 min.", "r²SCAN relaxation, 3 runs (22 atoms, 3×3×3 k-mesh, spin-polarised): from 9 s (2 steps) to 31 s (6 steps) on 4 vCPUs, summing to 67 s.", "r²SCAN relaxation (88 atoms, 12 k-points, spin-polarised, 5 steps): 2.4 min on 16 vCPUs (Intel Xeon).", "r²SCAN single point with band energies, 4 runs (spin-polarised): from 19 s (22 atoms, 5×5×5 k-mesh, bands at 4 k-points) to 10 min (88 atoms, 45 k-points, bands at 36 k-points) on 16 vCPUs (Intel Xeon), summing to 19 min.", "The learned potential PET-OMat, relaxations of the shaken end members, with the choice of their supercell (88 atoms): 72 s on 4 vCPUs (AMD EPYC).", "icet and the learned potential PET-OMat, search for a special quasirandom structure, and its relaxation to start DFT from (88 atoms): 30 s on 4 vCPUs (Intel Xeon).", "HSE06 single point (88 atoms, 8 k-points, spin-polarised): 2.8 min on 32 vCPUs (AMD EPYC).", "Together these used 10 vCPU-hours.", "Its runs, timed or not, include those on its pure end members."]}}